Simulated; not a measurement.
{"formula": "MgZnTe2", "space_group": "R3m", "property": "second-order optical susceptibility", "method": {"name": "r²SCAN perturbation theory to third order, for the electrons at low frequency with the ions held, on the structure from r²SCAN+rVV10", "program": "The DFT code, with our own scripts for the figures over directions", "known_error": "In our tests on 17 crystals with gaps over 1.5 eV in r²SCAN, a main entry was typically 15% from the one measured with infrared light and at worst 3 times it, in NaNO₂, and small entries were far rougher."}, "notes": ["The response has local fields but no excitons, and keeps r²SCAN's own gap, which is about 1.9 eV on its k-mesh, though a mesh can miss the band edges.", "d is half of χ⁽²⁾, in Voigt's notation with x along a and z along c. Symmetry, and Kleinman's at low frequency, gives the entries that aren't listed, and all change sign in the inverted crystal.", "A powder's d is Kurtz and Perry's root mean square over orientations, which ignores phase matching. The largest d is a size, without its sign.", "Miller's ratio is the powder's d over the cube of the mean linear susceptibility.", "The values leave out spin–orbit coupling.", "The remaining notes are on the crystal's structure and ground state.", "The gap in r²SCAN+rVV10 is typically 20 to 30% too narrow, by our tests.", "With spin–orbit coupling a gap in r²SCAN+rVV10 is usually too narrow, so it needn't be nearer the real one than the gap without."], "caution": "The crystal's structure or ground state is in some doubt; see the notes after the results.", "values": {"powder_d_pm_per_V": 24.5, "largest_d_with_pump_and_harmonic_polarised_alike_pm_per_V": 35.4, "light_polarised_for_that_d": "at θ = 71° from z and φ = −30° from x", "d_pm_per_V": {"d22": -26.8, "d33": 26.3, "d31": -15.6}, "refractive_indices_for_light_polarised": {"across c": 2.533, "along c": 2.48}, "miller_ratio_pm_per_V": 0.162}, "structure": {"cell": {"a": 4.413, "c": 21.85}, "sites": [["Mg", "3a", 0, 0, 0], ["Zn", "3a", 0, 0, 0.4994], ["Te", "3a", 0, 0, 0.1277], ["Te", "3a", 0, 0, 0.6202]], "relaxed_in": "r²SCAN+rVV10", "starting_structure": "a calculated one from the Alexandria database"}, "ground_state": {"method": "r²SCAN+rVV10", "program": "dft", "energy_above_hull_meV_per_atom": 24, "magnetic_order": "none"}, "notes_on_the_results": {"notes": ["The remaining notes are on the crystal's structure and ground state.", "Another structure of this formula, one from Alexandria in space group I-42d, lies 9 meV per atom below the crystal."]}, "run_times": {"this_property": ["r²SCAN DFPT Raman tensors and χ⁽²⁾ with their ground state (4 atoms, 5×5×5 k-mesh, 11×11×11 k-mesh for the density and further k-points of its own for the field's response): 2.0 min on 16 vCPUs (AMD EPYC)."]}}